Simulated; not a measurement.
{"formula": "K4NdAc3S8", "space_group": "R-3m", "property": "band gap", "method": {"name": "HSE06, without phonons or spin–orbit coupling, but for the values that name the coupling", "program": "our DFT code", "known_error": "In our tests on six semiconductors with 4f electrons in the core, HSE06's gap was narrower than the measured one, mostly an edge of absorption, by 0.35 eV on average and by up to 0.6."}, "notes": ["Whether the gap is direct is left open, since the calculated cell is nearly 4 copies of a smaller one, whose bands it folds together.", "Real 4f levels can lie within the gap, and absorb light below it.", "The remaining notes are on the crystal's structure and ground state.", "Nd is calculated as trivalent, with its 4f electrons held in the core, so their moment and levels are left out. Its PAW file is pslibrary's, regenerated with an added f projector that was set by agreement with VASP.", "The ground state's values with spin–orbit coupling are our DFT code's without it, plus the changes that VASP finds in r²SCAN, since our DFT code can't add it with our PAW files that hold 4f electrons in the core."], "values": {"band_gap_eV": 3.53, "gap_type": null, "least_direct_gap_eV": null, "band_gap_with_spin_orbit_eV": 3.45}, "structure": {"cell": {"a": 8.702, "c": 21.871}, "sites": [["K", "3a", 0, 0, 0], ["K", "9e", 0.5, 0, 0], ["Nd", "3b", 0, 0, 0.5], ["Ac", "9d", 0.5, 0, 0.5], ["S", "6c", 0, 0, 0.2401], ["S", "18h", 0.1615, 0.8385, 0.5716]], "relaxed_in": "r²SCAN+rVV10", "starting_structure": "a calculated one from the Alexandria database"}, "ground_state": {"method": "r²SCAN+rVV10", "program": "our DFT code", "energy_above_hull_meV_per_atom": 6, "band_gap_eV": 2.95, "band_gap_with_spin_orbit_eV": 2.87, "magnetic_order_without_4f_moments": "none"}, "notes_on_the_results": {"notes": ["The gap with spin–orbit coupling is HSE06's, less the 0.08 eV that the coupling takes from the gap in VASP's r²SCAN on this structure. That is only an estimate. The coupling can't be added in our DFT code, since our PAW files with 4f electrons in the core are only scalar-relativistic."]}, "run_times": {"this_property": ["Our DFT code, HSE06 single point with band energies (16 atoms, 3×3×3 k-mesh, bands at 4 k-points): 4.3 min on 32 vCPUs (Intel Xeon)."]}}